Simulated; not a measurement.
{"formula": "KScCrCl6", "space_group": "C2/c", "property": "effective masses", "method": {"name": "r²SCAN+U+rVV10 without spin–orbit coupling or phonons, as the bare bands' conductivity masses, averaged over each edge's carriers at 300 K", "program": "The DFT code and BoltzTraP2 26.3.1"}, "notes": ["A carrier's mass is the harmonic mean over directions.", "The distance to the next band is the least at one k-point, among the states within 0.1 eV of the edge.", "A density-of-states mass is that of one band with both spins which would hold as many carriers.", "The moments are held in their order, which a real crystal may have lost at 300 K. Another order, even of nearly the same energy, can halve or double a heavy mass.", "Values are capped at 50 mₑ. A heavier mass is only rough, and the interpolation's noise can make it far too light.", "These masses can depend strongly on the U, and with the same U two codes differed by a quarter in one of our tests. Real carriers in such a crystal may hop as small polarons, which are left out.", "Coordinates of k are in the reciprocal axes of the conventional cell.", "The remaining notes are on the crystal's structure and ground state.", "In our tests on five chlorides and bromides, the gap in r²SCAN with a U was up to 1.5 eV too narrow.", "r²SCAN+U+rVV10 can choose the wrong magnetic order, or give one to a crystal that really has none.", "With a U, an order of the d orbitals can distort a crystal far more than it really does."], "caution": "Some of these results are doubtful; see the notes after them.", "values": {"electron_mass_mₑ": 36, "electron_masses_by_direction_mₑ": {"along b": 22, "at 19° from the normal to the bc plane": 32, "at 19° from c": "over 50"}, "electron_density_of_states_mass_mₑ": 14, "effective_density_of_conduction_states_at_300_K_per_cm3": 1.3e+21, "conduction_bottom_at": "near k = (0.19, 1, −0.34)", "distance_to_the_next_conduction_band_of_its_spin_eV": 0.0, "distance_to_the_conduction_bottom_of_the_other_spin_eV": 0.5, "hole_mass_mₑ": 48, "hole_masses_by_direction_mₑ": {"at 6° from a": 32, "along b": 37, "at 6° from the normal to the ab plane": "over 50"}, "hole_density_of_states_mass_mₑ": 11, "effective_density_of_valence_states_at_300_K_per_cm3": 8.6e+20, "valence_top_at": "Γ", "distance_to_the_next_valence_band_of_its_spin_eV": 0.0, "distance_to_the_valence_top_of_the_other_spin_eV": 2.48}, "structure": {"cell": {"a": 6.661, "b": 10.948, "c": 13.462, "beta": 92.56}, "sites": [["K", "4a", 0, 0, 0], ["Sc", "4e", 0, 0.3362, 0.25], ["Cr", "4e", 0, 0.6744, 0.25], ["Cl", "8f", 0.1251, 0.4869, 0.8569], ["Cl", "8f", 0.1711, 0.196, 0.3647], ["Cl", "8f", 0.1847, 0.1728, 0.8477]], "relaxed_in": "r²SCAN+U+rVV10 (U = 1 eV on Cr)", "starting_structure": "a calculated one from the Alexandria database"}, "ground_state": {"method": "r²SCAN+U+rVV10", "program": "dft", "energy_above_hull_meV_per_atom": 14, "magnetic_order": "ferromagnetic", "kind_of_order_is_decided_in_this_method": false}, "notes_on_the_results": {"notes": ["Electrons, whose edge lies at a point near k = (0.19, 1, −0.34): 21.6 mₑ along b, 32.4 at 19° from the normal to the bc plane and 150 at 19° from c, with a harmonic mean of 35.8. Their density-of-states mass, that of one band with both spins which would hold as many carriers as all their valleys do, is 13.7 mₑ. At the edge's own wavevector, the next band of its spin lies 0.03 eV higher. Among the states within 0.1 eV of the edge, that vertical distance falls to zero. The other spin's edge lies about 0.50 eV higher.", "Holes, whose edge lies at Γ: 31.5 mₑ at 6° from a, 37.2 along b and 240 at 6° from the normal to the ab plane, with a harmonic mean of 47.7. Their density-of-states mass, that of one band with both spins which would hold as many carriers as all their valleys do, is 10.6 mₑ. At the edge's own wavevector, the next band of its spin lies 0.02 eV lower. Among the states within 0.1 eV of the edge, that vertical distance falls to zero. The other spin's edge lies about 2.48 eV lower.", "HSE06 puts the conduction bottom at zone-boundary point k = (0.5, 0.5, 0), so the electrons' masses may differ from these.", "The gap of these bands, 1.55 eV, is well under HSE06's, 3.22, but HSE06 can overstate the gaps of such compounds, so either may be the nearer.", "A check of the slopes at some points suggests that the interpolation makes the electrons about 11% too heavy.", "The remaining notes are on the crystal's structure and ground state.", "The crystal's relaxation began in space group P-31c with 18 atoms in the primitive cell, and didn't keep that symmetry.", "The magnetic order is undecided, since the lowest states are too close to rank with confidence."], "on_the_method": {"known_error": "We have no test on magnets or on bands as narrow as its electrons' and holes', whose masses depend strongly on the functional and the U, and whose real carriers often hop as small polarons."}}, "run_times": {"this_property": ["r²SCAN+U+rVV10 single point with band energies, 5 runs (18 atoms, 96 k-points, spin-polarised): from 20 s (bands at 1 k-point) to 1.7 min (bands at 320 k-points) on 16 vCPUs (Intel Xeon), summing to 5.0 min.", "BoltzTraP2, band interpolation and Boltzmann transport (18 atoms, 5 bands, 67 irreducible k-points): 3 s on 4 vCPUs (Intel Xeon).", "Together these used 80 vCPU-minutes."]}}